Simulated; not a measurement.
{"formula": "AgZn2InTe4", "space_group": "I-42m", "property": "point defect", "of": {"defect": "Sr on Ag's site"}, "method": {"name": "HSE06 supercell at one k-point, with the atoms held where r²SCAN+rVV10 left them after a search in PBEsol, and corrected for its size", "program": "VASP 6.6.1, with our DFT code for the band gap and the permittivities, and pydefect 0.10.1 for the correction"}, "notes": ["Charges from +1 to −1 were calculated, in a supercell of 48 atoms whose images lie 11.7 Å apart. There, at one mean-value k-point, away from Γ, VASP relaxed eleven defect structures with PBEsol, and then, with r²SCAN+rVV10, the best at each charge that the defect held. A relaxation stops, often at its first step in the second functional, once it is predicted to gain under 4 meV more in the first or 8 meV in the second, and that gain is counted. One that runs out of steps may have up to 50 meV left. The size correction (after Kumagai and Oba) uses a static permittivity of 11.1 to 11.4 by axis.", "The remaining notes are on the crystal's structure and ground state.", "r²SCAN+rVV10 puts Cu's and Ag's filled d levels too high, so such a compound's gap is typically 0.6 to 1.1 eV too narrow, and can close.", "With spin–orbit coupling a gap in r²SCAN+rVV10 is usually too narrow, so it needn't be nearer the real one than the gap without."], "caution": "Some of these results are doubtful; see the notes after them.", "values": {"host_band_gap_eV": 1.53, "stable_charges": [1, -1], "further_charges_may_be_stable": true, "transition_levels": [{"charges": "+1/-1", "above_valence_band_eV": 1.51, "below_conduction_band_eV": 0.02}]}, "structure": {"cell": {"a": 6.259, "c": 12.526}, "sites": [["Ag", "2a", 0, 0, 0], ["Zn", "4d", 0, 0.5, 0.25], ["In", "2b", 0, 0, 0.5], ["Te", "8i", 0.2472, 0.2472, 0.1335]], "relaxed_in": "r²SCAN+rVV10", "starting_structure": "a calculated one from the Materials Project"}, "ground_state": {"method": "r²SCAN+rVV10", "program": "our DFT code", "energy_above_hull_meV_per_atom": 10, "magnetic_order": "none"}, "notes_on_the_results": {"notes": ["VASP then ran HSE06 on three of the defect's structures and on the perfect cell, with the atoms held. Those are the states that were stable in r²SCAN or might become so, and the hybrid hasn't tested any other charge. The valence-band top is the perfect cell's highest level, moved by r²SCAN's step from its k-point to the true top, and the gap of 1.5 eV is HSE06's by our DFT code. These values leave out spin–orbit coupling, which narrows the ground state's gap by 0.24 eV.", "As the Fermi level rises through the gap, the defect's charge goes from +1 to −1. (+1/−1) lies 1.51 eV above the valence-band top and 0.02 eV below the conduction-band bottom. It takes more than one electron at once, but there the charge 0 lies 0.01 eV higher by a hydrogen-like estimate, so near that a negative U isn't shown.", "Counting from the valence-band top, the study from r²SCAN+rVV10's energies, in the same gap, has (+1/−1) at 1.32 eV.", "At a charge of +1, it has 4 Te at 3.07 Å, where Ag had 4 Te at 2.75 Å. At a charge of −1, it has 6 Te at 3.15 to 3.48 Å, 2 Zn at 3.31 Å and 1 In at 3.42 Å, where Ag had 4 Te at 2.75 Å (of which 1 Te is now 4.81 Å away), and lies 2.5 Å off the site, and one In atom has moved 1.9 Å off its site.", "At a charge of −1 the extra electrons spread widely from each of the search's usual starting structures that settled in PBEsol, whose conduction band lies too low. So four distorted starting structures were relaxed again at a k-point where that band lies 0.25 eV higher. The lowest structure that kept those electrons localised was relaxed in r²SCAN+rVV10 at the usual k-point, and kept them there too.", "At a charge of −1 it has moved so far that it is really an interstitial beside a vacancy. This Sr has its usual valence at a charge of +1, so at −1 the last electrons may be trapped on the host's atoms beside it. Only the nearest neighbours are listed, so longer bonds may be left out.", "The level (+1/−1) lies so near the conduction-band bottom that the charge −1 may not be stable."], "on_the_method": {"known_error": "Twenty donors' levels were 0.13 eV from measured ones on average, but the eight deeper than 0.1 eV were 0.3 off and the worst 1.2."}}, "run_times": {"this_property": ["Our DFT code, r²SCAN single point, 2 runs (8 atoms): 7 s (36 k-points) and 28 s (147 k-points) on 4 vCPUs.", "Our DFT code, r²SCAN single point with band energies, 2 runs (8 atoms, 36 k-points): 11 s (bands at 10 k-points) and 14 s (bands at 39 k-points) on 4 vCPUs (Intel Xeon 6975P-C).", "Our DFT code, HSE06 single point with band energies (8 atoms, 75 k-points, bands at 3 k-points): 88 s on 16 vCPUs (AMD EPYC).", "Our DFT code, r²SCAN single point with band energies (8 atoms, 75 k-points, bands at 4 k-points): 11 s on 4 vCPUs (AMD EPYC).", "Our DFT code, r²SCAN DFPT Γ-point phonons, permittivity and Born charges with their ground state (8 atoms, 5×5×5 k-mesh, 7×7×7 k-mesh for the density and further k-points of its own for the field's response): 1.7 min on 16 vCPUs (AMD EPYC).", "pydefect, finite-size charge corrections, 19 runs: 2 to 3 s each on 4 vCPUs, summing to 42 s.", "Its runs, timed or not, include those on the perfect crystal, and the semilocal search for the defect's structures."]}}